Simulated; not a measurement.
{"formula": "KV3O6(SeO3)2", "space_group": "P6_3", "property": "spontaneous polarisation and its reversal", "method": {"name": "r²SCAN, by the Berry phase along a path from a relaxed non-polar structure, at 0 K", "program": "The DFT code, with our own scripts for that structure, the path, the branch and the barrier", "known_error": "The error of these figures isn't known, since our tests against measurement counted no such run."}, "notes": ["Of six far references that were found, DFT was given only the two that a learned potential, PET-OMat, chose after relaxing each itself. No value here is the potential's.", "References were sought only in the crystal's primitive cell. An antipolar order that needs a larger cell wasn't tried, and could lie far lower, even below the crystal.", "The search can miss a real ferroelectric, as in our tests it did NaNO₂, which reverses by turning its groups.", "The remaining notes are on the crystal's structure and ground state.", "In a chromate or an alkali metal's vanadate, the gap in r²SCAN can be too wide, as four were by 15 to 23% in our tests."], "caution": "Some of these results are doubtful; see the notes after them.", "structure": {"cell": {"a": 7.089, "c": 11.577}, "sites": [["K", "2b", "1/3", "2/3", -0.0445], ["V", "6c", 0.1225, 0.3336, 0.318], ["Se", "2a", 0, 0, 0.0982], ["Se", "2b", "1/3", "2/3", 0.5422], ["O", "6c", 0.0798, 0.5383, 0.2932], ["O", "6c", 0.1184, 0.8666, 0.1622], ["O", "6c", 0.1228, 0.8704, 0.8505], ["O", "6c", 0.198, 0.7825, 0.4795]], "relaxed_in": "r²SCAN", "starting_structure": "a measured one from the Crystallography Open Database"}, "values": {"spontaneous_polarisation_μC_per_cm2": null, "switching_barrier_upper_bound_meV_per_atom": null, "polar_well_depth_upper_bound_meV_per_atom": null, "ideal_switching_field_upper_bound_MV_per_cm": null}, "ground_state": {"method": "r²SCAN", "program": "dft", "energy_above_hull_meV_per_atom": 0, "magnetic_order": "none"}, "notes_on_the_results": {"notes": ["Those differ slightly, which adds to the error of any difference between the runs, and can by itself fail a check.", "This run failed a check, so its figures are only in these notes, as calculated, and aren't given as values. The route that was found is so long and so high that it says little of the crystal's own polarisation.", "The polarisation came out as 21.7 μC/cm², along +c. The polarisation is the change from the reference, a non-polar structure halfway to the reversed crystal, on the one branch that the Berry phase follows over 12 points of a path from there to the crystal, which are interpolated and not relaxed. It is the charge that this route carries, and one that moves other atoms, or turns whole molecules, can give another size or the opposite sign.", "Relaxed with its symmetry held, the reference has space group P-1, and came out 99.3 meV per atom above the crystal.", "With its own axes and origin, it has a = 6.554 Å, b = 7.179 Å, c = 12.384 Å, alpha = 88.05°, beta = 87.69° and gamma = 71.39°, with K at 1a (0, 0, 0), K at 1g (0, 0.5, 0.5), V at 2i (0.2476, 0.1502, 0.2129), V at 2i (0.2767, 0.2077, 0.7293), V at 2i (0.2966, 0.6335, 0.2328), Se at 2i (0.2775, 0.917, 0.4546), Se at 2i (0.2836, 0.4273, 0.9923), O at 1b (0, 0, 0.5), O at 1c (0, 0.5, 0), O at 2i (0.0026, 0.2955, 0.7688), O at 2i (0.0042, 0.2912, 0.2026), O at 2i (0.2322, 0.9322, 0.1815), O at 2i (0.2609, 0.726, 0.3825), O at 2i (0.2626, 0.1063, 0.3681), O at 2i (0.3123, 0.1985, 0.5957), O at 2i (0.3136, 0.6062, 0.072), O at 2i (0.3404, 0.4007, 0.2566), O at 2i (0.3466, 0.2198, 0.0659), O at 2i (0.3967, 0.989, 0.7837) and O at 2i (0.4305, 0.3606, 0.7674).", "From the reference to the crystal, the crystal's sites move along the polarisation by K −1.10, V +0.20, Se1 +0.33, Se2 +0.12, O1 0.00, O2 −0.06, O3 +0.13 and O4 −0.07 Å, measured from the mean of the O atoms. The largest shift in any direction is 2.12 Å, of O.", "Barrier to reversal: at most 882 meV per atom, at 41% of the way from the crystal to the reference. The points between the two are interpolated and not relaxed, so the hump may be far smaller or absent on a better path, and another route could be easier. Without the hump, the barrier would be the reference's own height.", "Ideal switching field: at most 1599 MV/cm, from the path's steepest slope of the energy against the polarisation, with the whole crystal turning over at once. Real crystals switch at far lower fields, by moving the walls between domains, if they don't break down first.", "The path has a gap at every point that was calculated, and the reference's is 2.06 eV.", "The search found only far references, which take a large shear, or a shift of over 1.2 Å for some atom or 0.56 Å as a root mean square. A real crystal may well not switch by so long a route.", "A path with a barrier of over 300 meV per atom doesn't show that a field could reverse the crystal.", "The remaining notes are on the crystal's structure and ground state.", "The crystal's relaxation moved far from the starting structure."]}, "run_times": {"this_property": ["The learned potential PET-OMat, screening of polarisation-switching paths (36 atoms, 6 paths): 53 s on 4 vCPUs (Intel Xeon).", "r²SCAN relaxation, 4 runs (36 atoms): from 9 s (18 k-points, 2 steps) to 1.7 min (24 k-points, 18 steps) on 16 vCPUs, summing to 3.4 min.", "r²SCAN single point, 2 runs (36 atoms): 17 s (75 k-points) and 26 s (80 k-points) on 16 vCPUs (AMD EPYC).", "r²SCAN single point with band energies, 2 runs (36 atoms, 18 k-points): 24 s (bands at 62 k-points) and 30 s (bands at 89 k-points) on 16 vCPUs (AMD EPYC).", "r²SCAN single point with Berry-phase polarisation, 9 runs (36 atoms, 48 k-points): 16 to 28 s each on 16 vCPUs (AMD EPYC), summing to 3.4 min.", "r²SCAN single point with Berry-phase polarisation (36 atoms, 48 k-points): 30 s on 4 vCPUs (Intel Xeon).", "r²SCAN single point with Berry-phase polarisation, 2 runs (36 atoms, 48 k-points): 2.0 to 2.5 min each on 16 vCPUs (AMD EPYC).", "Together these used 3.5 vCPU-hours."]}}